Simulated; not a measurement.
{"formula": "Sr6MgAg2", "space_group": "Immm", "property": "Bader charges", "method": {"name": "r²SCAN, with Bader's analysis of an all-electron density by linearised augmented plane waves (LAPW), on the structure that was relaxed by PAW", "program": "The DFT code, after a first analysis in the DFT code", "known_error": "LAPW is used since a first analysis by PAW showed a very flat density between the atoms. There a small change of the density can create, remove or multiply the electrons outside the atoms, and the DFT code warns that even a small error or strain can change an atom's charge by over 1 e. We give no figure for LAPW's own error, and these values are for one functional, one volume and one k-mesh, and for its default basis. A larger basis can still change or remove a faint maximum."}, "notes": ["Sites are numbered by element in the order of the structure's list, and are given only where an element's atoms differ by 0.05 e or more.", "A Bader charge is not an oxidation state: in a salt it's usually smaller, and in an alloy it also counts how the atoms share the space.", "Our own script averages the atoms' charges, and gives any maximum of the density on a bond between two like atoms of a non-metal or metalloid to those atoms.", "Electrons between the atoms, as in an electride, count as an atom's unless the density has a maximum there.", "The remaining notes are on the crystal's structure and ground state.", "r²SCAN can give a metal moments that are too large, or that the real one lacks, and can choose the wrong order."], "values": {"mean_charges_e": {"Sr": 0.97, "Mg": -1.95, "Ag": -1.94}, "charges_of_unlike_sites_e": {"Sr1": 0.83, "Sr2": 0.99, "Sr3": 1.1, "Mg1": -1.37, "Mg2": -2.54, "Ag1": -2.02, "Ag2": -1.86}, "mean_basin_volumes_Å3": {"Sr": 31.4, "Mg": 69.5, "Ag": 51.7}}, "structure": {"cell": {"a": 10.729, "b": 11.132, "c": 12.103}, "sites": [["Sr", "8l", 0, 0.1905, 0.244], ["Sr", "8m", 0.3142, 0, 0.3362], ["Sr", "8n", 0.2886, 0.1795, 0], ["Mg", "2a", 0, 0, 0], ["Mg", "2c", 0.5, 0.5, 0], ["Ag", "4g", 0, 0.3116, 0], ["Ag", "4j", 0.5, 0, 0.1213]], "relaxed_in": "r²SCAN", "starting_structure": "a calculated one from the Alexandria database"}, "ground_state": {"method": "r²SCAN", "program": "dft", "energy_above_hull_meV_per_atom": null, "magnetic_order": "ferromagnetic"}, "notes_on_the_results": {"notes": ["LAPW finds no maxima of the density that belong to no atom, but a small change of the density could create some.", "A run by PAW on the same build, with a cutoff of 700 eV, has no electrons outside the atoms, and the same charges within 0.03 e.", "The LAPW run was spin-polarised, and its cell of 18 atoms ended with an absolute magnetisation of 3.37 μB, for the first analysis's 3.35. Its warning lost_moment compares with the moments that it began with."]}, "run_times": {"this_property": ["r²SCAN single point with Bader charges (18 atoms, 5×5×5 k-mesh, spin-polarised): 14 min on 16 vCPUs (Intel Xeon).", "r²SCAN all-electron LAPW single point with Bader charges (18 atoms, 5×5×5 k-mesh, spin-polarised): 42 min on 16 vCPUs (Intel Xeon).", "r²SCAN single point with Bader charges (18 atoms, 5×5×5 k-mesh, spin-polarised, 700 eV cutoff): 3.7 min on 16 vCPUs (Intel Xeon).", "Together these used 16 vCPU-hours."]}}